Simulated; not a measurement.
{"film": "amorphous In–Ga–Zn oxide (In:Ga:Zn = 3:1:1)", "defect": "a proton", "series": "Protons in whole cells of amorphous In–Ga–Zn oxides, from film to film", "method": "Plane-wave PAW DFT in our DFT code, at the one k-point (¼, ¼, ¼) and at the film's own fixed lattice. r²SCAN found the structures, with the middle of a smooth cutoff at 330 eV in the searches and then at 540 eV. HSE06, DD-PBE0 and HISS are single points at those structures, at 510 eV. DD-PBE0 has 1/ε∞ = 0.26 of exact exchange, by the film's calculated ε∞, and HISS is a double range-separated hybrid. An even number of electrons was relaxed without spin, and then tested for a lower magnetic state in r²SCAN, but not in the hybrids. \"HSE06, relaxed\" has each structure converged again in HSE06. The search alone was at the k-point (½, ½, ½). A site is named by the metals about its O in the perfect film. The proton was relaxed from three starts on every O, and from more on the lower ones, with no anneal of the film. The hydride was relaxed in holes throughout the cell, and again about the lowest. A minimum or a hop wasn't kept if its atoms that move over 0.5 Å are 20 or more, and form a chain across the cell, and so join their own images. A glass can relax for good when it's disturbed. So at low or limiting minima the defect was undone and the film relaxed, and any gain of over 0.05 eV was added back there, and at each minimum that is nearer to that film than to the first. That test can miss a gain, so a low site may still owe some of its depth to one. It can also find a gain that a form hadn't taken, which puts that form too high. At −1, H was also searched throughout the cell as a hydroxyl beside two electrons that metals trap, mostly by drawing two metals together as the O between them made way. That search was at (¼, ¼, ¼), and passed over any form whose undoing left the glass itself lower. Each such form has its own correction for images. It had no hops, so how fast it arises is unknown. Hops between those minima were then tried in rounds, the likeliest to carry the flow first, by nudged elastic bands or from guessed saddles, and each saddle was converged and relaxed down both sides. It gets the lesser of their gains, and lies no lower than either. A converged elastic band also joins its own ends, at its top, and a low one that failed to was run longer, with twice the images. A band can step over a narrow saddle or a gain, or pass through a minimum or a hop that spans the cell, and so may join its ends too low. The search paired only minima whose O lie within 3.5 Å in the perfect film, and tried at most two hops between two O. But the film can shift two O together, so a last stage also allowed pairs whose O lie further apart, and any hop that was guessed to be low. It tried those that were likely to lower the way across, in up to six rounds. The long-range barrier is the top of the lowest way that was found from a site to its own periodic image, over the cell's lowest site, without the zero-point energy. The diffusivity D is that of one defect in equilibrium on the whole periodic network, as the mean of three axes. The search aims at the lowest way in any direction, so D is often that of one channel, which repeats from cell to cell. Rates are from harmonic transition-state theory with quantum modes and no thermal expansion, times Skodje and Truhlar's tunnelling factor for a parabolic barrier. A prefactor is one saddle's rate divided by exp(−barrier/kT), so it includes the zero-point energy, which the barrier leaves out. Every method's rate has r²SCAN's prefactor, in which any other mode within 15 cm⁻¹ of zero counts as 15. The modes are the whole cell's, at the search's settings. A site's share of the time includes its vibrations' free energy, and a rate from the lowest site counts only for that site's share. Only the sites and saddles that matter most were converged at 540 eV, and have their own hybrids and modes. The rest keep the search's energies, moved as those moved on average, though a hybrid can reorder them by a few tenths of an eV. A linear fit of ours, of the hybrids' energies to interatomic distances, then picked any further minima of charge +1 that a hybrid might put under the lowest, and up to three of those were converged too. One was passed over if it lay in another relaxed film, or if its own or a neighbour's undoing showed a gain in r²SCAN, or by that fit one of over half its depth in a hybrid. No value is the fit's. It also picked saddles to converge, where their assumed heights made a hybrid's way across seem too low or too high. A step's free energy is never taken as lower than that of either end. Where unconverged minima more than halved D in that way, the weightiest were converged too. A missed hop would make D too low, and a missed deeper site too high. A real film also has rarer and deeper sites than one cell, and other defects that trap, so fewer defects should move more slowly there. A formation energy has the Fermi level at the same method's conduction edge, with the atoms at rest, counts O from ½O₂ and H from ½H₂, and has Kumagai and Oba's correction for a charge's images, as the mean over the cell's converged structures at that charge. The level is the Fermi level at which the lowest forms that were found at the two charges tie, wherever they lie in the cell. It's counted from that edge, so one in the gap is negative. D at the edge is for the Fermi level at the conduction edge, if the proton freely becomes the cell's lowest hydride or, where that was searched, its lowest hydroxyl beside two trapped electrons, which are assumed not to move. It counts H's own three modes in each. A hydride can in fact hop, which may raise it by several decades where the (+1/−1) level is in the gap, while a lower form at −1 would lower it. In, Ga and Zn count as bonded to O within 2.65, 2.35 and 2.5 Å, and to H within 2.45, 2.2 and 2.25. A bond to O is broken or made if it passes that by 0.15 Å on both sides.", "film's_making": "The film is modelled by 8 cubic, periodic and stoichiometric cells of 168 atoms, with no surface and no hydrogen of their own. A learned potential cooled each from a melt, at 10 K/ps from 1,900 to 700 K, at no pressure. r²SCAN relaxed the cells to zero pressure, though a cube keeps a shear stress of about 1 GPa, and aged them: it put a vacancy (neutral, and +2) or a proton at each O, or a hydride beside each metal atom, relaxed, undid that and relaxed again, and kept any form that was over 0.04 eV lower with no O–O or metal–metal bond. A wider search can still find lower ones. A sputtered or ALD film isn't made so, and its structure may differ.", "known_errors": "In six cells of different compositions, r²SCAN's search went on with more starts at every O and about 70% more hops, but within its limits on which minima it pairs. That moved the barrier by at most 0.04 eV (3%), and D at 300 °C by at most 0.4 of a decade. An anneal by a learned potential, of 32 ps at up to 900 K, then led to a deeper site in two, by 0.12 and 0.18 eV (9 and 15% of the barrier, and about a decade in D), or in all six, by up to 0.5, if changes that span the cell count. In 14 cells the lowest site and the two weightiest saddles were converged again in a cell eight times as large, in r²SCAN at the lower cutoff and with no new search. The heights of 27 saddles moved by 0.12 eV (root mean square; 9% of the mean barrier), and by up to 0.3, while 1 didn't converge. None of those cells was of lowered density. Some of a site's depth in a hybrid may be a gain of the film's that r²SCAN lacks. The remaining tests were of single hops in such films. At the full cutoff and with opposite finite differences, 12 hops' r²SCAN prefactors moved by 0.08 of a decade (root mean square; 20%), but the harmonic approximation itself wasn't tested. At the same structures, 31 r²SCAN barriers differed in VASP by 0.05 eV (root mean square; 6%). Against the RPA at the same structures, 36 barriers of defects with H were on average 12% lower in r²SCAN, and 7 to 8% in HSE06 and DD-PBE0, while HISS's scattered by 12%. For 24 of bare vacancies, the root mean square difference was 5% in HSE06 and DD-PBE0, 10% in r²SCAN and 14% in HISS.", "lab_check": "For H⁺ in crystalline In₂O₃, HSE06's diffusivity at 450 °C was 6 times the measured one, within our bar of 30 times, but its activation energy was 44% (0.21 eV) too high, which misses our bar of 25%. In amorphous InGaZnO₄, HSE06's diffusivity (a geometric mean of eight cells) was off from four measured ones by a factor of 12 (from the logarithms' root mean square), within the bar of 30, being about 12 times too low at 100 °C and 19 times too high at 400. Its activation energy was 54% (0.44 eV) over the slope through those four, which misses the bar of 25%, and the other methods' were 46 to 68% over. The search was widened after the first comparison, in which HSE06 had a factor of 14 and 61%. The four are from one study, by way of a later paper's figure, of films rich in H whose ratio we took to be 1:1:1, and don't lie on one line: deuterium's slope up to 200 °C is 0.89 eV, and H's from 300 °C is 1.29. In crystalline ZnO, where we set no bar as measured slopes disagree, HSE06's diffusivity at 300 °C was about 85 times two measured ones, which traps may lower. Models of films' anneals and transistors' drift that were built on like calculations have missed their tests against measurements.", "cell": {"name": "cell 8", "atoms": "In42 Ga14 Zn14 O98", "side_Å": 12.97, "film's_density_g/cm³": 6.27, "defects_per_cm³": "5e+20"}, "search": "438 relaxations and 426 tried hops (21 of them in the last stage) gave 337 minima and 346 saddles that were kept. Of those, 5 sites and 18 tops were converged at 540 eV and kept, which in r²SCAN at 300 °C have 99% of the defect's time and 85% of the resistance. The main ones are given.", "lowest_sites": [{"site": "O 148 (InGa2)", "hydrogen": [{"nearest_O_Å": 0.983, "next_O_Å": 1.91, "between_those_O_Å": 2.69, "nearest_O's_metals": "Ga at 1.93 Å (5 O), Ga at 2.11 Å (6 O), In at 2.62 Å (6 O)", "Bader_charge_e": 0.61}], "film's_change": {"furthest_move": "In by 0.51 Å", "move_over_0.5_Å": "1 In", "bonds_made": "1 In–O"}, "over_the_lowest_eV": {"r²SCAN": 0.0, "HSE06": 0.0, "DD-PBE0": 0.0, "HISS": 0.0, "HSE06, relaxed": 0.0}, "share_of_the_defect's_time_in_r²SCAN": {"100 °C": "51%", "400 °C": "42%"}}, {"site": "O 148 (InGa2)", "hydrogen": [{"nearest_O_Å": 0.987, "next_O_Å": 1.83, "between_those_O_Å": 2.69, "nearest_O's_metals": "Ga at 1.91 Å (5 O), Ga at 2.03 Å (5 O)", "Bader_charge_e": 0.62}], "film's_change": {"furthest_move": "Zn by 0.92 Å", "move_over_0.5_Å": "1 Zn and 1 In", "bonds_broken": "1 In–O and 1 Zn–O", "bonds_made": "1 In–O and 1 Zn–O"}, "over_the_lowest_eV": {"r²SCAN": 0.01, "HSE06": 0.03, "DD-PBE0": 0.02, "HISS": 0.01, "HSE06, relaxed": 0.03}, "share_of_the_defect's_time_in_r²SCAN": {"100 °C": "46%", "400 °C": "41%"}}], "lowest_way_across_in_r²SCAN": {"steps": 12, "sites": "O 99 (In2Zn2), O 89 (In2Zn2), O 110 (In2Zn2), O 136 (In3), O 74 (In3), O 95 (InZn3), O 99 (In2Zn2)"}, "limiting_steps": [{"step": "the proton moves to another O", "top": "a saddle", "sites": ["In2Zn3", "InZn3"], "H_moves_Å": 2.32, "film's_change": {"furthest_move": "Zn by 1.38 Å", "move_over_0.5_Å": "4 Zn, 4 O, 1 In and 1 Ga", "bonds_broken": "2 In–O, 1 Ga–O and 3 Zn–O", "bonds_made": "1 Ga–O and 4 Zn–O"}, "hydrogen": [{"nearest_O_Å": 1.2, "next_O_Å": 1.22, "between_those_O_Å": 2.41, "nearest_O's_metals": "Zn at 2.16 Å (5 O), In at 2.20 Å (6 O), Zn at 2.22 Å (4 O), In at 2.38 Å (6 O)", "Bader_charge_e": 0.58}], "atoms_within_3.5_Å_of_the_moving_H_xyz": "H 0.00 0.00 0.00; O -0.39 1.12 -0.18; O 0.50 -1.06 0.34; Zn 0.66 0.78 1.68; Zn -1.67 -1.25 -0.25; In 0.62 0.73 -2.10; O -1.33 -0.60 -2.05; Zn 2.62 -0.73 0.18; Zn -2.52 1.38 0.39; O 2.65 0.49 -1.46; O 2.60 0.56 1.58; O -3.05 -0.49 0.75; In 0.54 -3.21 0.29; O -0.41 0.66 3.26; O -1.22 -3.02 -0.90; O 0.74 2.79 1.80; In -0.07 3.47 -0.02", "imaginary_wavenumber_cm⁻¹": 818, "over_the_lowest_site_eV": {"r²SCAN": 1.59, "HSE06": 1.61, "DD-PBE0": 1.62, "HISS": 1.67, "HSE06, relaxed": 1.61}, "prefactor_from_r²SCAN's_lowest_site_THz": {"100 °C": 14000.0, "200 °C": 5800.0, "300 °C": 3300.0, "400 °C": 2300.0}, "share_of_the_network's_resistance_in_r²SCAN": {"100 °C": "70%", "400 °C": "42%"}}, {"step": "the proton moves to another O", "top": "a saddle", "sites": ["In2Zn3", "InZn3"], "H_moves_Å": 3.57, "film's_change": {"furthest_move": "O by 0.94 Å", "move_over_0.5_Å": "1 O and 1 Zn", "bonds_broken": "1 Zn–O", "bonds_made": "1 Zn–O"}, "hydrogen": [{"nearest_O_Å": 1.203, "next_O_Å": 1.21, "between_those_O_Å": 2.4, "nearest_O's_metals": "Zn at 2.13 Å (4 O), In at 2.15 Å (5 O), Zn at 2.26 Å (5 O), Zn at 2.27 Å (4 O)", "Bader_charge_e": 0.58}], "atoms_within_3.5_Å_of_the_moving_H_xyz": "H 0.00 0.00 0.00; O 0.43 -1.05 0.40; O -0.36 1.14 -0.19; Zn 0.51 0.78 1.72; Zn -1.76 -1.11 -0.18; In 0.58 0.82 -2.08; O -1.47 -0.60 -2.01; Zn 2.52 -0.66 0.20; O 2.60 0.55 -1.43; O 2.48 0.59 1.64; In 0.39 -3.19 0.37; O -3.14 -0.49 0.89; O -1.38 -2.95 -0.78; O 0.58 2.80 1.89; O -0.54 0.66 3.32; In -0.25 3.42 0.04; Zn -3.08 1.45 0.68", "imaginary_wavenumber_cm⁻¹": 780, "over_the_lowest_site_eV": {"r²SCAN": 1.54, "HSE06": 1.52, "DD-PBE0": 1.54, "HISS": 1.57, "HSE06, relaxed": 1.53}, "prefactor_from_r²SCAN's_lowest_site_THz": {"100 °C": 460.0, "200 °C": 190.0, "300 °C": 110.0, "400 °C": 80.0}, "share_of_the_network's_resistance_in_r²SCAN": {"100 °C": "10%", "400 °C": "3%"}}, {"step": "the proton moves to another O", "top": "a saddle", "sites": ["In2Zn2", "In2Zn3"], "H_moves_Å": 2.25, "film's_change": {"furthest_move": "O by 0.71 Å", "move_over_0.5_Å": "1 O", "bonds_broken": "1 In–O and 1 Zn–O", "bonds_made": "1 In–O and 3 Zn–O"}, "hydrogen": [{"nearest_O_Å": 1.19, "next_O_Å": 1.25, "between_those_O_Å": 2.41, "nearest_O's_metals": "Zn at 2.11 Å (4 O), In at 2.18 Å (6 O), In at 2.38 Å (6 O), Zn at 2.49 Å (4 O)", "Bader_charge_e": 0.57}], "atoms_within_3.5_Å_of_the_moving_H_xyz": "H 0.00 0.00 0.00; O -0.64 -0.49 -0.88; O 0.46 0.83 0.81; Zn 0.39 -1.75 1.01; In -0.35 1.87 -0.90; Zn -1.36 0.70 2.12; O -2.20 1.35 0.42; Zn -2.69 -0.37 -0.40; O 2.31 -1.35 0.86; O -0.62 -1.21 2.47; In 0.36 -1.08 -2.72; In 2.56 0.86 1.32; O 0.65 1.14 -2.74; O 0.37 -3.01 -0.43; Zn -1.61 -2.89 -0.89", "imaginary_wavenumber_cm⁻¹": 914, "over_the_lowest_site_eV": {"r²SCAN": 1.41, "HSE06": 1.44, "DD-PBE0": 1.45, "HISS": 1.48, "HSE06, relaxed": 1.44}, "prefactor_from_r²SCAN's_lowest_site_THz": {"100 °C": 3500.0, "200 °C": 1500.0, "300 °C": 910.0, "400 °C": 650.0}, "share_of_the_network's_resistance_in_r²SCAN": {"100 °C": "2%", "400 °C": "9%"}}, {"step": "the proton turns on its O", "top": "a saddle", "sites": ["In2Zn2"], "H_moves_Å": 2.58, "film's_change": {"furthest_move": "O by 1.21 Å", "move_over_0.5_Å": "4 O and 1 Zn", "bonds_broken": "1 Ga–O and 1 Zn–O", "bonds_made": "1 In–O and 1 Zn–O"}, "hydrogen": [{"nearest_O_Å": 0.972, "next_O_Å": 2.45, "between_those_O_Å": 2.84, "nearest_O's_metals": "Zn at 1.94 Å (4 O), In at 2.17 Å (5 O), In at 2.50 Å (6 O)", "Bader_charge_e": 0.52}], "atoms_within_3.5_Å_of_the_moving_H_xyz": "H 0.00 0.00 0.00; O 0.82 0.28 -0.44; Zn -1.66 0.73 -0.87; In 1.78 -0.25 1.44; Zn 0.72 -0.84 -2.03; O -1.29 -1.07 -1.78; O -2.21 0.61 0.99; O 0.85 1.60 1.87; O 0.42 -1.70 2.13; O -0.96 2.57 -0.57; In 1.04 2.72 -0.01; In -0.95 1.11 2.73; O 0.60 -3.05 -0.78; O 2.98 -1.43 0.27", "imaginary_wavenumber_cm⁻¹": 127, "over_the_lowest_site_eV": {"r²SCAN": 1.51, "HSE06": 1.49, "DD-PBE0": 1.49, "HISS": 1.43, "HSE06, relaxed": 1.49}, "prefactor_from_r²SCAN's_lowest_site_THz": {"100 °C": 21.0, "200 °C": 25.0, "300 °C": 27.0, "400 °C": 29.0}, "share_of_the_network's_resistance_in_r²SCAN": {"100 °C": "1%", "400 °C": "3%"}, "sets_the_barrier_in": ["r²SCAN", "HSE06", "DD-PBE0", "HSE06, relaxed"]}, {"step": "the proton turns on its O", "top": "a saddle", "sites": ["In3"], "H_moves_Å": 2.02, "film's_change": {"furthest_move": "O by 0.76 Å", "move_over_0.5_Å": "1 O and 1 In", "bonds_broken": "2 In–O, 1 Ga–O and 1 Zn–O", "bonds_made": "3 In–O"}, "hydrogen": [{"nearest_O_Å": 0.967, "next_O_Å": 2.28, "between_those_O_Å": 3.15, "nearest_O's_metals": "In at 2.13 Å (6 O), In at 2.23 Å (5 O)", "Bader_charge_e": 0.55}], "atoms_within_3.5_Å_of_the_moving_H_xyz": "H 0.00 0.00 0.00; O -0.69 0.58 0.36; O 0.73 -2.10 -0.50; In -0.38 0.04 2.39; In 0.61 -0.58 -2.35; In -2.49 0.38 -0.94; O -1.44 -1.00 -2.09; O 0.62 1.63 -2.10; O 1.75 -0.50 2.27; Zn 2.06 -1.95 0.95; Zn -0.45 2.84 -0.97; O -1.02 -1.95 2.11; O 1.65 2.30 1.21; O 2.59 0.02 -1.95", "imaginary_wavenumber_cm⁻¹": 248, "over_the_lowest_site_eV": {"r²SCAN": 1.21, "HSE06": 1.31, "DD-PBE0": 1.31, "HISS": 1.43, "HSE06, relaxed": 1.3}, "prefactor_from_r²SCAN's_lowest_site_THz": {"100 °C": 110.0, "200 °C": 100.0, "300 °C": 98.0, "400 °C": 97.0}, "share_of_the_network's_resistance_in_r²SCAN": {"100 °C": "0%", "400 °C": "2%"}, "sets_the_barrier_in": ["HISS"]}], "long-range_barrier_eV": {"r²SCAN": 1.51, "HSE06": 1.49, "DD-PBE0": 1.49, "HISS": 1.43, "HSE06, relaxed": 1.49}, "its_range_across_methods": {"eV": 0.08, "percent_of_their_mean": 5}, "that_barrier_plus_the_lowest_site's_formation_energy_eV": {"r²SCAN": -0.18, "HSE06": -0.07, "DD-PBE0": 0.25, "HISS": 0.19, "HSE06, relaxed": -0.04}, "level_(+1/−1)_between_the_lowest_forms,_with_H⁻_alone_at_−1,_from_the_conduction_edge_eV": {"r²SCAN": 1.47, "HSE06": 1.3, "DD-PBE0": 0.95, "HISS": 0.89, "HSE06, relaxed": 1.26}, "that_level_with_the_lower_of_H⁻_and_a_hydroxyl_beside_two_trapped_electrons_eV": {"r²SCAN": 1.11, "HSE06": 0.93, "DD-PBE0": 0.62, "HISS": 0.66, "HSE06, relaxed": 0.86}, "methods_agree_on_that_one's_sign": true, "note_on_it": "In r²SCAN, HSE06 and HISS it rests on a shallow trap, whose electrons the band may take in a larger cell.", "diffusivity": {"100 °C": {"log10_of_D_in_cm²/s": {"r²SCAN": -19.7, "HSE06": -19.8, "DD-PBE0": -19.9, "HISS": -20.4, "HSE06, relaxed": -19.7}, "range_in_decades": 0.7, "log10_of_D_at_the_edge": "the same", "proton's_over_deuteron's_in_r²SCAN": 4.1}, "200 °C": {"log10_of_D_in_cm²/s": {"r²SCAN": -15.6, "HSE06": -15.7, "DD-PBE0": -15.8, "HISS": -16.3, "HSE06, relaxed": -15.6}, "range_in_decades": 0.7, "log10_of_D_at_the_edge": "the same", "proton's_over_deuteron's_in_r²SCAN": 2.8}, "300 °C": {"log10_of_D_in_cm²/s": {"r²SCAN": -12.9, "HSE06": -13.0, "DD-PBE0": -13.1, "HISS": -13.5, "HSE06, relaxed": -13.0}, "range_in_decades": 0.6, "log10_of_D_at_the_edge": "the same", "proton's_over_deuteron's_in_r²SCAN": 2.3}, "400 °C": {"log10_of_D_in_cm²/s": {"r²SCAN": -11.1, "HSE06": -11.1, "DD-PBE0": -11.2, "HISS": -11.6, "HSE06, relaxed": -11.1}, "range_in_decades": 0.5, "log10_of_D_at_the_edge": "the same", "proton's_over_deuteron's_in_r²SCAN": 2.0}}, "Arrhenius_fit_of_D": {"activation_energy_eV": {"r²SCAN": 1.44, "HSE06": 1.43, "DD-PBE0": 1.45, "HISS": 1.46, "HSE06, relaxed": 1.44}, "log10_of_D0_in_cm²/s": {"r²SCAN": -0.3, "HSE06": -0.4, "DD-PBE0": -0.4, "HISS": -0.7, "HSE06, relaxed": -0.3}}, "notes": ["The defect was undone at 72 minima of charge +1, and the film gained under 0.05 eV at each."], "run_times": ["rough r²SCAN relaxations of a search, in our DFT code, 77 runs (168 atoms): 39 to 235 s each on 4 vCPUs (AMD EPYC, Intel Xeon).", "rough r²SCAN searches for saddles, from guesses or nudged elastic bands, with their descents, in our DFT code, 135 runs (169 atoms): 787 to 5,823 s each on 4 vCPUs (AMD EPYC, Intel Xeon).", "rough r²SCAN nudged elastic bands with twice the images, and their saddles and descents, in our DFT code (169 atoms): 1,002 s on 8 vCPUs (AMD EPYC).", "rough r²SCAN searches for saddles, from guesses or nudged elastic bands, with their descents, in our DFT code, 21 runs (169 atoms): 145 to 847 s each on 8 vCPUs (AMD EPYC, Intel Xeon).", "rough r²SCAN relaxations of a search, in our DFT code (168 atoms): 65 s on 8 vCPUs (Intel Xeon).", "r²SCAN relaxation and single point, in our DFT code, 5 runs (169 atoms): 11 to 13 s each on one H200.", "single points in HSE06, DD-PBE0, HISS, with the search for lower states, in our DFT code, 17 runs (169 atoms): 37 to 83 s each on one H200.", "HSE06 relaxation and single point, in our DFT code, 5 runs (169 atoms): 21 to 27 s each on one H200.", "the whole cell's rough r²SCAN force constants, by finite differences, in our DFT code, 17 runs (169 atoms): 117 to 152 s each on one H200.", "r²SCAN saddle search and single point, in our DFT code, 12 runs (169 atoms): 13 to 14 s each on one H200.", "HSE06 saddle search and single point, in our DFT code, 12 runs (169 atoms): 27 to 31 s each on one H200.", "the molecule H₂ in each method, in our DFT code (2 atoms): 46 s on one H200.", "r²SCAN saddle search and single point, in our DFT code, 6 runs (169 atoms): 350 to 448 s each on 8 vCPUs (Intel Xeon).", "single points in HSE06, DD-PBE0, HISS, with the search for lower states, in our DFT code, 6 runs (169 atoms): 45 to 56 s each on one H100.", "HSE06 saddle search and single point, in our DFT code, 6 runs (169 atoms): 28 to 50 s each on one H100.", "the whole cell's rough r²SCAN force constants, by finite differences, in our DFT code, 6 runs (169 atoms): 138 to 176 s each on one H100."]}